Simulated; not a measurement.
{"formula": "C7H7LaN2O8", "space_group": "P-1", "property": "effective masses", "method": {"name": "r²SCAN+rVV10 without spin–orbit coupling or phonons, as the bare bands' conductivity masses, averaged over each edge's carriers at 300 K", "program": "The DFT code and BoltzTraP2 26.3.1"}, "notes": ["A carrier's mass is the harmonic mean over directions.", "The distance to the next band is the least at one k-point, among the states within 0.1 eV of the edge.", "A density-of-states mass gives the effective density of states at 300 K, and can lie under the conductivity mass where a band isn't parabolic.", "Values are capped at 50 mₑ. A heavier mass is only rough, and the interpolation's noise can make it far too light.", "Coordinates of k are in the reciprocal axes of the conventional cell.", "The remaining notes are on the crystal's structure and ground state.", "The gap in r²SCAN+rVV10 is typically 20 to 30% too narrow, by our tests."], "caution": "Some of these results are doubtful; see the notes after them.", "values": {"electron_mass_mₑ": 6.5, "electron_masses_by_direction_mₑ": {"at 3° from a": 2.8, "at 14° from the normal to the ab plane": 12, "at 17° from b": 43}, "electron_mass_within_layers_mₑ": 9.3, "electron_density_of_states_mass_mₑ": 7.0, "effective_density_of_conduction_states_at_300_K_per_cm3": 4.7e+20, "conduction_bottom_at": "zone-boundary point k = (0, 0.5, −0.5)", "distance_to_the_next_conduction_band_eV": 0.1, "hole_mass_mₑ": 30, "hole_masses_by_direction_mₑ": {"at 12° from [111]": 17, "at 21° from [1−1−1]": 30, "at 9° from [01−1]": "over 50"}, "hole_mass_within_layers_mₑ": 28, "hole_density_of_states_mass_mₑ": 14, "effective_density_of_valence_states_at_300_K_per_cm3": 1.3e+21, "valence_top_at": "zone-boundary point k = (0.5, −0.5, 0)", "distance_to_the_next_valence_band_eV": 0.02}, "structure": {"cell": {"a": 7.861, "b": 8.631, "c": 8.721, "alpha": 115.24, "beta": 99.72, "gamma": 97.32}, "sites": [["La", "2i", 0.1624, 0.4206, 0.1781], ["C", "2i", 0.0716, 0.9938, 0.07], ["C", "2i", 0.1127, 0.3463, 0.7526], ["C", "2i", 0.2298, 0.2216, 0.7465], ["C", "2i", 0.2436, 0.09, 0.5899], ["C", "2i", 0.4194, 0.1288, 0.8985], ["C", "2i", 0.4324, -0.0043, 0.7414], ["C", "2i", 0.4412, 0.5263, 0.5659], ["O", "2i", 0.0119, 0.3264, 0.6159], ["O", "2i", 0.0547, 0.8492, 0.0749], ["O", "2i", 0.078, 0.7057, 0.7104], ["O", "2i", 0.1172, 0.4672, 0.9031], ["O", "2i", 0.1921, 0.1275, 0.1672], ["O", "2i", 0.2851, 0.529, 0.5049], ["O", "2i", 0.2968, 0.7315, 0.2505], ["O", "2i", 0.4913, 0.4375, 0.2794], ["N", "2i", 0.3155, 0.2388, 0.9009], ["N", "2i", 0.3431, 0.9755, 0.588], ["H", "2i", 0.0229, 0.7182, 0.6084], ["H", "2i", 0.1614, 0.6338, 0.6626], ["H", "2i", 0.1728, 0.076, 0.4648], ["H", "2i", 0.2243, 0.7801, 0.187], ["H", "2i", 0.3213, 0.817, 0.3769], ["H", "2i", 0.4938, 0.1483, 0.0242], ["H", "2i", 0.4816, 0.0936, 0.2596]], "relaxed_in": "r²SCAN+rVV10", "starting_structure": "a measured one from the Crystallography Open Database"}, "ground_state": {"method": "r²SCAN+rVV10", "program": "dft", "energy_above_hull_meV_per_atom": 149, "magnetic_order": "none"}, "notes_on_the_results": {"notes": ["Holes, whose edge lies at the zone-boundary point k = (0.5, −0.5, 0): 16.9 mₑ at 12° from [111], 30.5 at 21° from [1−1−1] and 150 at 9° from [01−1], with a harmonic mean of 30.4. Within the layers the mass runs from 17.3 mₑ at 4° from [111] to 74 at 18° from b, with a harmonic mean of 28.1, or 25.7 with the heavier counted as 50. Their density-of-states mass, with all bands and valleys, is 14.0 mₑ. At the edge's own wavevector, the next band lies 0.15 eV lower. Among the states within 0.1 eV of the edge, that vertical distance falls to about 0.02 eV.", "HSE06 puts the valence top at zone-boundary point k = (0.5, 0, −0.5), so the holes' masses may differ from these."], "on_the_method": {"known_error": "We have no test on bands as narrow as its electrons' and holes', whose masses depend strongly on the functional, and whose real carriers often hop as small polarons."}}, "run_times": {"this_property": ["r²SCAN+rVV10 single point with band energies, 4 runs (50 atoms, 3×3×3 k-mesh): from 22 s (bands at 62 k-points) to 50 s (bands at 303 k-points) on 16 vCPUs (AMD EPYC), summing to 2.7 min.", "BoltzTraP2, band interpolation and Boltzmann transport (50 atoms, 8 bands, 325 irreducible k-points): 5 s on 4 vCPUs (Intel Xeon).", "Together these used 44 vCPU-minutes."]}}